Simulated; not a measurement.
{"formula": "Cs2LiEuCl6", "space_group": "Fm-3m", "property": "magnetic ground state among collinear orders", "method": {"name": "r²SCAN+rVV10", "program": "dft", "known_error": "On compounds whose moments are Eu's in our tests, it told rightly whether a magnet has a net moment or is an antiferromagnet in 40 of 65, gave a net moment to 25 of the 51 antiferromagnets, and gave moments to all 6 that have no magnetic order. Its competing phases and elements may have used any of our builds. Put on one zero, their energies agreed within 0.13 meV per atom in nine of ten, but about one magnetic run in fifty ended in another state."}, "notes": ["The moments are spins alone, and a site's is that within a sphere whose radius is about 0.4 of its atom's shortest bond.", "r²SCAN puts Eu's filled 4f levels too high, which narrows the gap of a compound of divalent Eu or closes it, and its volume can be 5% too small. It also binds trivalent Eu too weakly, by about 0.6 eV for each Eu atom beyond its usual error, in our test against measurement.", "Beside the open 4f shell of trivalent Ce, Eu or Yb, the gap in r²SCAN+rVV10 usually opens at the 4f levels, and was 4 to 8 times too narrow in our tests on five oxides."], "caution": "Some of these results are doubtful; see the notes after them.", "values": {"magnetic_order": "ferromagnetic", "kind_of_order_is_decided_in_this_method": false, "net_moment_μB_per_formula_unit": 6.0, "magnetisation_T": 0.24, "site_moments_μB": {"Eu": 6.12, "Cl": -0.03}, "list_of_orders_from_another_structure_or_filling": [{"order": "spins opposed in 1/3 of the Eu–Eu pairs at 7.36 Å", "energy_meV_per_magnetic_atom": -0.1}, {"order": "spins opposed in 2/3 of the Eu–Eu pairs at 7.36 Å", "energy_meV_per_magnetic_atom": -0.1}, {"order": "parallel spins", "energy_meV_per_magnetic_atom": 0}, {"order": "spins opposed in all of the Eu–Eu pairs at 7.36 Å", "energy_meV_per_magnetic_atom": 157}]}, "structure": {"cell": {"a": 10.459}, "sites": [["Cs", "8c", 0.25, 0.25, 0.25], ["Li", "4a", 0, 0, 0], ["Eu", "4b", 0.5, 0.5, 0.5], ["Cl", "24e", 0.2444, 0, 0]], "relaxed_in": "r²SCAN+rVV10", "starting_structure": "a calculated one from the Alexandria database"}, "ground_state": {"method": "r²SCAN+rVV10", "program": "dft", "energy_above_hull_meV_per_atom": 0}, "notes_on_the_results": {"notes": ["By their coarse meshes of k-points, the list's energies can be several meV off.", "The runs in the list of orders had another structure, spin state or filling of the orbitals than the ground state, so their energies don't measure the coupling of its spins.", "Its Eu has a moment of about 6 μB, which marks it as trivalent, or nearly so. The real trivalent ion has no moment in its ground state, since its orbital moment, which is left out here, cancels its spin. r²SCAN+rVV10 also puts its one empty majority-spin 4f level at or just above the Fermi level, which closes any real gap or makes it far too narrow.", "The magnetic order is undecided, since the lowest states are too close to rank with confidence. One of them has opposed spins and no net moment, and the values are for another.", "No state is clearly lower than this one, of those found from 11 collinear starts. The list's distances and energies, per Eu, are from rougher runs with fewer k-points, on one structure close to the final one. With the two compared states relaxed and with the full k-points, the best other state lies 0.1 meV per Eu lower. That is so slight that parallel spins are shown by convention. In the rougher runs, an opposed order at −0.1 meV per Eu has a gap in r²SCAN+rVV10 that is 0.13 eV wider than parallel spins'. In the list, the state at +157 is a metal.", "Parallel spins gain 212 meV per Eu on leaving the crystal's symmetry, under which the electrons share a degenerate level's orbitals equally. That comes from filling some of those orbitals rather than others, together with the distortion, and mostly from the filling if the atoms hardly move.", "Spin–orbit coupling, which the search of orders leaves out, splits an f shell's levels by itself, so the real crystal may gain nothing by distorting.", "A distortion to a lower symmetry strains the crystal by up to 0.9%, which is averaged out in the structure that is given."]}}